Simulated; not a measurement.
{"formula": "LiY2Os", "space_group": "Fm-3m", "property": "optical response and colour of a metal", "method": {"name": "r²SCAN", "program": "dft", "known_error": "In our tests on 21 metals, its reflectance near 633 nm missed the measured one by 4 percentage points in the median, but by 19 to 28 in copper, TiN and AuAl₂, and in an earlier test by 38 in VN."}, "notes": ["The spectrum is that of independent particles, without local fields or spin–orbit coupling. The free electrons' damping isn't calculated, but taken as 0.1 eV. The transitions between bands are smeared by 0.1 eV, and their lifetimes, which would smooth peaks and dips, are left out.", "A reflectance is a flat surface's at normal incidence, and the colour is that of its mirror reflection in daylight. They and ε are means over polarisations. The film is free-standing and has that mean ε, and the sunlight is AM1.5G. The sphere is far smaller than the wavelength, and a value for a range is a mean over photon energy. The dip is the lowest clear local minimum from 390 to 750 nm, and its place is only rough.", "The lowest plasmon is taken as the first energy at which ε₁ rises through zero with an ε₂ under 2, or under 5 if that zero is sharp. The strongest peak of energy loss can lie far higher. Over 8 eV ε₁ often grazes zero, so the plasmon can be many eV wide, and another zero could have counted. Its energy hasn't been tested against measurement."], "structure": {"cell": {"a": 6.933}, "sites": [["Li", "4a", 0, 0, 0], ["Y", "8c", 0.25, 0.25, 0.25], ["Os", "4b", 0.5, 0.5, 0.5]], "relaxed_in": "r²SCAN", "starting_structure": "a calculated one from the Open Quantum Materials Database"}, "values": {"unscreened_plasma_energy_of_free_electrons_eV": 4.36, "lowest_plasmon_eV": 10.29, "interband_onset_eV": null, "reflectance_percent": {"450 nm": 44, "550 nm": 50, "633 nm": 50, "650 nm": 50}, "permittivity_at_633_nm": {"ε1": 1.8, "ε2": 18}, "dip_in_reflectance": {"wavelength_nm": 390, "reflectance_percent": 29}, "interband_ε2": {"0.5 eV": 14, "0.75 eV": 23, "1 eV": 35, "1.25 eV": 21, "1.5 eV": 12, "2 eV": 17, "3 eV": 6.8, "5 eV": 11}, "colour_CIELAB": {"L*": 76, "a*": -1, "b*": 6, "C*": 6}, "sunlight_absorbed_by_an_opaque_piece_percent": 48, "daylight_through_a_10_nm_film_percent": 29, "absorption_of_a_small_sphere_in_water_um2_per_um3": {"400 to 700 nm": 20, "700 to 1350 nm": 7.5}, "mean_interband_ε2_from_800_to_2500_nm": 22}, "ground_state": {"method": "r²SCAN", "program": "dft", "energy_above_hull_meV_per_atom": 0, "magnetic_order": "none"}, "notes_on_the_results": {"notes": ["The mean ε₁ first rises through zero at 0.76 eV, but with an ε₂ of 28 that is too damped to count as a plasmon. The lowest zero that is sharp, or has little loss, is the plasmon at 10.29 eV.", "Up to 8 eV, the mean ε₂ of the transitions between bands has local peaks of 35 at 1.0 eV, 18 at 2.0 eV and 18 at 4.3 eV. It is already over 1 at 0.3 eV, the lowest energy that is looked at, so no onset is given. A clear window, in which it stays under 1 just above the plasmon, is looked for only where the plasmon lies under 5 eV.", "Between 0.5 and 5 eV, a small sphere of it in water absorbs with its most prominent peak at 2.96 eV, where its cross-section for each volume is 36 μm² per μm³ and ε is −0.34 + 7.5i. By 5 eV that cross-section has risen further, to 47. The sphere's plasmon needs ε₁ near −3.5 and a small ε₂."]}, "run_times": {"this_property": ["r²SCAN single point with independent-particle optics (4 atoms, 9×9×9 k-mesh, 62 bands, k·p interpolation between the k-points): 25 s on 4 vCPUs (Intel Xeon)."]}}